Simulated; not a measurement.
{"formula": "Sr2Ni3Sn5", "space_group": "Ibam", "property": "Mössbauer parameters", "of": {"nucleus": "119Sn"}, "method": {"name": "r²SCAN", "program": "dft", "known_error": "In our tests its isomer shifts missed 27 measured ones by 0.12 mm/s on average, and its splittings were typically a quarter off, and too large for tin(II)."}, "notes": ["The parameters are for atoms at rest. Velocities are for the γ ray of 23.87 keV. The splitting has the sign of eQVzz, for the excited level's tabulated quadrupole moment Q of −132 mb (Stone, IAEA, INDC(NDS)-0833, 2021). A site's number counts its element's sites in the structure's order.", "The isomer shift is against CaSnO₃ or SnO₂, from the density at the nucleus by a straight line that is fitted to the measured shifts of 27 sites. How well it ranks similar crystals hasn't been tested.", "Spin–orbit coupling is left out, which can move the gradients at and beside Sn. In our tests it moved some heavy elements' by next to nothing, and Bi's in Bi₂Se₃ by over half."], "structure": {"cell": {"a": 10.779, "b": 12.808, "c": 6.435}, "sites": [["Sr", "8j", 0.2425, 0.361, 0], ["Ni", "4a", 0, 0, 0.25], ["Ni", "8j", 0.1131, 0.6289, 0], ["Sn", "4b", 0.5, 0, 0.25], ["Sn", "8g", 0, 0.2455, 0.25], ["Sn", "8j", 0.1537, 0.0942, 0]], "relaxed_in": "r²SCAN", "starting_structure": "a calculated one from the Alexandria database"}, "values": {"sites": {"Sn1": {"isomer_shift_mm_per_s": 1.86, "quadrupole_splitting_mm_per_s": 0.46, "Vzz_1e21_V_per_m2": -5.4, "asymmetry": 0.4, "Vzz_axis": "along a"}, "Sn2": {"isomer_shift_mm_per_s": 2.0, "quadrupole_splitting_mm_per_s": 1.45, "Vzz_1e21_V_per_m2": -17.4, "asymmetry": 0.21, "Vzz_axis": "at 48° to its shortest bond (to Ni)"}, "Sn3": {"isomer_shift_mm_per_s": 1.99, "quadrupole_splitting_mm_per_s": 1.46, "Vzz_1e21_V_per_m2": -17.0, "asymmetry": 0.44, "Vzz_axis": "at 23° to its shortest bond (to Ni)"}}, "mean_isomer_shift_mm_per_s": 1.97}, "ground_state": {"method": "r²SCAN", "program": "dft", "energy_above_hull_meV_per_atom": 37, "magnetic_order": "none"}, "notes_on_the_results": {"notes": ["By Löwdin's projections, Sn1's valence shell holds 1.42 s and 2.81 p electrons, of which the p orbital along the axis of Vzz holds 1.02 electrons, and the two across it 0.90 each on average; Sn2's valence shell holds 1.38 s and 2.77 p electrons, of which the p orbital along the axis of Vzz holds 1.07 electrons, and the two across it 0.85 each on average; Sn3's valence shell holds 1.40 s and 2.86 p electrons, of which the p orbital along the axis of Vzz holds 1.08 electrons, and the two across it 0.89 each on average. These counts move charge from anions to cations, so they compare only between sites with like neighbours, and to about 0.03 electron. In our tests such counts followed large changes of a gradient, but not always those of about 10%. In a few test crystals an s electron was worth about +3.6 mm/s of shift, and a p electron −0.4."]}, "run_times": {"this_property": ["r²SCAN single point with electric field gradients, 2 runs (20 atoms): 38 s (256 k-points) and 49 s (500 k-points) on 16 vCPUs (Intel Xeon).", "r²SCAN single point (20 atoms, 256 k-points): 59 s on 16 vCPUs (Intel Xeon).", "Together these used 39 vCPU-minutes."]}}